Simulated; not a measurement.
{"formula": "MgB9N", "space_group": "R-3m", "property": "barrier to an ion's migration", "of": {"ion": "Mg", "charge": 2, "mechanism": "vacancy", "path": "the easiest"}, "method": {"name": "HSE06 in a supercell, on paths from nudged elastic bands in the learned potential PET-MAD", "program": "The DFT code, with UPET 0.3.1 and ASE 3.30 for the paths", "known_error": "In our tests on 21 barriers of charged defects in insulators, nearly all of them vacancies, HSE06 missed the measured one by 0.16 eV on average and was too low in 17, where r²SCAN missed by 0.13 eV."}, "notes": ["The barrier is the least energy, above the lowest form of one isolated vacancy, at which the hops that were found join into an endless path. The energy to make the vacancy, its binding to other defects, and zero-point motion are left out.", "The supercell has 88 atoms and repeats every 9.2 Å, with the crystal's lattice held. The vacancy is made by removing Mg²⁺, against a uniform background charge, so no polaron goes with it. The lattice is r²SCAN's, and HSE06's own could give another barrier. The potential has no notion of charge, so its own energies may be those of another charge.", "The potential's own values and the size corrections come from structures that the learned potential PET-MAD relaxed and DFT didn't. The potential was trained on r²SCAN, and has no notion of charge.", "Each energy has its own size correction, for the strain between the defect and its periodic copies, which the potential finds in a cell of 176 atoms. By a sum over point charges, the charge's interaction with its copies makes the barrier too high by about 1.1 eV divided by the static permittivity, which wasn't calculated.", "HSE06 samples the supercell's whole zone with one special k-point.", "The search follows a limited number of forms and hops, and can miss a lower path.", "Fixed settings of the search for hops, unless a run says otherwise: BFGS relaxes the defect's forms to 0.015 eV/Å or for 150 steps, whichever comes first. A band starts with 5 to 9 images between its ends, and has springs of 1 eV/Å² and the improved tangent. FIRE moves it to 0.3 eV/Å or for 25 steps, and then, with its top image climbing and looser limits for the others, to 0.04 eV/Å or for 80 steps. A band that passes a resting place is split there. A top image that hasn't settled is then moved on its own, by BFGS. A hop is given up if its ends relax to other places, if over 0.12 eV/Å is left on its top image, or if an atom jumps over 2.2 Å between images. In a larger cell BFGS relaxes each form and saddle to 0.01 eV/Å or for 110 steps, with a saddle kept from moving along its band. Any band still running 120 minutes into the search is stopped, and so is any relaxation at 180 minutes.", "Fixed settings of DFT's correction of a hop: it takes up to 10 quasi-Newton steps, which start from the potential's force constants and move no atom over 0.2 Å. They end once the next is predicted to change the energy by under 0.02 eV, or 0.06 after the last that is allowed, and that change is added. A saddle whose first forces reach 0.15 eV/Å (rms) is also tested by a step off it, if any step is left. HSE06 takes its own such steps after the semilocal functional's, from that one's geometry and force constants wherever it has settled the cell.", "The remaining notes are on the crystal's structure and ground state.", "The gap in r²SCAN is typically 20 to 30% too narrow, by our tests."], "values": {"barrier_eV": 1.12, "path_crosses_the_crystal": "in the ab plane", "hops_calculated_in_DFT": [{"between": "two Mg sites", "length_Å": 3.37, "saddle_above_the_lowest_form_eV": 1.12}], "neighbours_of_the_moving_ion": {"at_the_limiting_saddle": "8 B at 2.17 to 2.41 Å, 6 more B at 3.01 to 3.07 Å and 2 N at 3.14 Å", "nearest_other_atom_there": "B at 3.27 Å", "nearest_B_there_had_they_not_moved": "2.06 to 2.42 Å", "nearest_B_when_it_is_on_its_lattice_site": "15 at 2.52 to 2.84 Å"}, "size_correction_in_the_barrier_eV": -0.03, "by_the_learned_potential_alone": {"barrier_eV": 1.33, "energies_along_the_limiting_hop_without_size_correction_eV": [0.0, 0.23, 0.96, 1.36, 0.98, 0.25, 0.01], "limiting_hop_bows_by_Å": 0.1}}, "structure": {"cell": {"a": 5.478, "c": 19.987}, "sites": [["Mg", "6c", 0, 0, 0.1959], ["B", "18h", 0.1059, 0.8941, 0.5362], ["B", "18h", 0.1078, 0.8922, 0.0676], ["B", "18h", 0.1562, 0.8438, 0.6827], ["N", "6c", 0, 0, 0.3004]], "relaxed_in": "r²SCAN", "starting_structure": "a measured one from the Crystallography Open Database"}, "ground_state": {"method": "r²SCAN", "program": "dft", "energy_above_hull_meV_per_atom": 0, "magnetic_order": "none"}, "notes_on_the_results": {"notes": ["For comparison, r²SCAN by the DFT code puts the limiting saddle 1.10 eV above the same form of the vacancy, with the same correction for the cell's size, where HSE06 has 1.12.", "On the vacancy and the saddle as r²SCAN had relaxed them, HSE06 found forces of 0.08 and 0.09 eV/Å (rms), so small that the gain from relaxing was only estimated.", "In the supercell the potential has 1.36 eV for the saddle that limits its own easiest path, and on the same structures, with no atom moved, a second potential, PET-OMat, has 1.09 eV."]}, "run_times": {"this_property": ["HSE06 single point, 3 runs: from 9 s (22 atoms, 36 k-points) to 21 s (87 atoms, 1 k-point, charged cell) on 16 vCPUs (AMD EPYC), summing to 50 s.", "r²SCAN single point, 6 runs: from 4 s (22 atoms, 36 k-points) to 18 s (87 atoms, 1 k-point, charged cell) on 4 vCPUs (AMD EPYC), summing to 71 s.", "The learned potential PET-MAD, relaxations and nudged elastic bands for a vacancy's hops (87 atoms, at least 1 path, minima and saddles relaxed again with 175 atoms): 74 s on 16 vCPUs (Intel Xeon).", "The learned potential PET-MAD, finite-difference Hessian to precondition DFT's steps, 2 runs (87 atoms): 69 to 84 s each on 4 vCPUs (AMD EPYC).", "Together these used 48 vCPU-minutes."]}}